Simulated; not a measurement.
{"formula": "ZnGa2Se2S2", "space_group": "C2", "property": "elastic stiffness", "method": {"name": "r²SCAN, from the stresses under strains of about 1% with the atoms relaxed, at 0 K", "program": "dft", "known_error": "In our tests of r²SCAN on semiconductors and insulators without moments, the bulk modulus was typically 6% from the measured one (167 crystals), and the shear modulus 4%, mostly too high (57)."}, "notes": ["The constants are the independent ones, in Voigt's notation, with x along a and y in the plane of a and b.", "The first three moduli are a polycrystal's, as Hill's means of Reuss's and Voigt's bounds, and they give the sound speeds and the Debye temperature. The hydrostatic bulk modulus is a single crystal's, in the limit of zero pressure. The minimum conductivity is Cahill's estimate of what vibrations alone would carry in the same solid fully disordered, at high temperature, and isn't the crystal's.", "An elastically stable crystal can still have unstable vibrations.", "The remaining notes are on the crystal's structure and ground state.", "The gap in r²SCAN is typically 20 to 30% too narrow, by our tests."], "structure": {"cell": {"a": 7.623, "b": 10.638, "c": 5.431, "beta": 134.11}, "sites": [["Zn", "2a", 0, 0, 0], ["Ga", "2a", 0, 0.4975, 0], ["Ga", "2b", 0, 0.7401, 0.5], ["Se", "4c", 0.2324, 0.3619, 0.4951], ["S", "4c", 0.2434, 0.6241, -0.0026]], "relaxed_in": "r²SCAN", "starting_structure": "a calculated one from the Open Quantum Materials Database"}, "values": {"bulk_modulus_GPa": 48.0, "shear_modulus_GPa": 29.6, "young_modulus_GPa": 73.6, "poisson_ratio": 0.24, "elastically_stable": true, "elastic_constants_GPa": {"C11": 103, "C12": 37.5, "C13": 11.2, "C22": 74.5, "C23": 36.5, "C33": 85.6, "C44": 41.6, "C55": 18.7, "C66": 40.1, "C15": -1.4, "C25": -0.2, "C35": 0.5, "C46": 0.1}, "density_g_per_cm3": 4.48, "hydrostatic_bulk_modulus_GPa": 47.8, "bulk_modulus_bounds_GPa": [47.8, 48.2], "shear_modulus_bounds_GPa": [27.2, 31.9], "universal_anisotropy_index": 0.88, "bulk_over_shear_modulus": 1.62, "young_moduli_along_x_y_z_GPa": [83.4, 48.4, 67.1], "linear_compressibilities_along_x_y_z_per_TPa": [6.6, 6.07, 8.23], "longitudinal_sound_speed_km_per_s": 4.42, "transverse_sound_speed_km_per_s": 2.57, "mean_sound_speed_km_per_s": 2.85, "debye_temperature_K": 300, "minimum_lattice_thermal_conductivity_W_per_m_K": 0.67}, "ground_state": {"method": "r²SCAN", "program": "dft", "energy_above_hull_meV_per_atom": 6, "magnetic_order": "none"}, "run_times": {"this_property": ["r²SCAN relaxation in a fixed cell for the elastic constants, 6 runs (7 atoms, 128 k-points): from 11 s to 23 s (both of those: 4 steps) on 16 vCPUs (AMD EPYC), summing to 1.7 min.", "r²SCAN relaxation in a fixed cell for the elastic constants, 3 runs (7 atoms, 128 k-points): from 20 s (2 steps) to 44 s (5 steps) on 4 vCPUs (AMD EPYC), summing to 98 s.", "Together these used 34 vCPU-minutes."]}}